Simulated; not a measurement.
{"formula": "Ti2NbS6", "space_group": "C2/m", "property": "electric field gradients and quadrupole couplings", "method": {"name": "r²SCAN+rVV10", "program": "dft", "known_error": "In our tests on 74 crystals, 83 quadrupole couplings of various elements lay typically 10% from the measured ones, and within 25% four times in five, though small ones can be far off."}, "notes": ["The gradients are for atoms at rest. Vzz is the tensor's principal value of largest size. A coupling is the size of eQVzz/h, for the isotope's tabulated quadrupole moment Q (Stone, IAEA, INDC(NDS)-0833, 2021). A site's number counts its element's sites in the structure's order."], "caution": "Some of these results are doubtful; see the notes after them.", "structure": {"cell": {"a": 15.266, "b": 3.392, "c": 7.227, "beta": 107.15}, "sites": [["Ti", "4i", 0.3319, 0, 0.6649], ["Nb", "2a", 0, 0, 0], ["S", "4i", 0.1682, 0, 0.0931], ["S", "4i", 0.1669, 0, 0.572], ["S", "4i", 0.4995, 0, 0.7515]], "relaxed_in": "r²SCAN+rVV10", "starting_structure": "a calculated one from the Alexandria database"}, "values": {"sites": {"Ti": {"Vzz_1e21_V_per_m2": -2.5, "asymmetry": 0.16, "isotope": "49Ti", "quadrupole_coupling_size_MHz": 14.9, "highest_NQR_line_MHz": 3.19}, "Nb": {"Vzz_1e21_V_per_m2": -5.67, "asymmetry": 0.28, "Vzz_axis": "at 62° to its shortest bond (to S)", "isotope": "93Nb", "quadrupole_coupling_size_MHz": 43.9, "highest_NQR_line_MHz": 7.27}, "S1": {"Vzz_1e21_V_per_m2": -1.42, "asymmetry": 0.87, "isotope": "33S", "quadrupole_coupling_size_MHz": 2.38, "highest_NQR_line_MHz": 1.33}, "S2": {"Vzz_1e21_V_per_m2": -1.83, "asymmetry": 0.31, "isotope": "33S", "quadrupole_coupling_size_MHz": 3.07, "highest_NQR_line_MHz": 1.56}, "S3": {"Vzz_1e21_V_per_m2": -1.56, "asymmetry": 0.21, "isotope": "33S", "quadrupole_coupling_size_MHz": 2.63, "highest_NQR_line_MHz": 1.32}}}, "ground_state": {"method": "r²SCAN+rVV10", "program": "dft", "energy_above_hull_meV_per_atom": 25, "magnetic_order": "none"}, "notes_on_the_results": {"notes": ["By Löwdin's projections, Nb's d orbitals hold 3.88 electrons, and dxy + dx²−y² − (dxz + dyz)/2 − dz² is −0.08, with z along the axis of Vzz. These counts move charge from anions to cations, so they compare only between sites with like neighbours, and to about 0.03 electron. A positive imbalance makes Vzz more positive, but uneven p orbitals, which aren't counted, often outweigh it.", "At Ti, S1, S2 and S3, a coarser mesh of k-points may change the gradient by up to a quarter, or by 0.04 × 10²¹ V/m² where it is small.", "Where the asymmetry is near 1, Vzz's sign and axis say little."]}, "run_times": {"this_property": ["r²SCAN+rVV10 single point with electric field gradients, 2 runs (9 atoms): 20 s (1,200 k-points) and 26 s (2,304 k-points) on 16 vCPUs (AMD EPYC).", "r²SCAN+rVV10 single point (9 atoms, 525 k-points): 10 s on 16 vCPUs (AMD EPYC).", "Together these used 15 vCPU-minutes."]}}